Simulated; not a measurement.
{"title": "CHF₃ breaking the last Si–O back bond of (*O)SiF₃, on amorphous SiO₂ with 4.1 OH per nm² (after 2 HF), at site 1", "sort": "cleavage of the last back bond", "process": "chemical etching, by neutral molecules or atoms in a vacuum, with no ions, light or solvent", "equation": "(*O)SiF₃ + CHF₃(g) → *OCHF₂ + SiF₄(g)", "notation": "A star marks an atom that is bound to the rest of the solid, a dot a dangling bond, and (g) one molecule or atom in the gas.", "surface": "amorphous SiO₂ with 4.1 OH per nm². On the reacting Si atom, F took the place of OH. The surface had already been through (*O)₃SiF + HF(g) → (*O)₂SiF₂ + *OH. Then came (*O)₂SiF₂ + HF(g) → (*O)SiF₃ + *OH. Each earlier step gave the lowest such product that a search found, whatever its barrier. The values are those of this slab's site 1 alone, and a glass's other sites can differ widely, even with the same formula.", "molecules": ["CHF₃, trifluoromethane"], "series": [{"series": "A molecule breaks one of a surface atom's bonds (the proton's relay: none; the surface: amorphous SiO₂ with 4.1 OH per nm²; the site: 1; the bond: to *O (a back bond); the atom's end groups: F₃; the atom's bonds to the solid: 1; the earlier steps: 2 × HF)", "what_changes": "the etchant", "here": "CHF₃"}, {"series": "A molecule breaks one of a surface atom's bonds (the etchant: CHF₃; the proton's relay: none; the atom's end groups: F₃; the atom's bonds to the solid: 1; the earlier steps: 2 × HF; the kind of bond: one to the solid)", "what_changes": "the surface and its site", "here": "amorphous SiO₂ with 4.1 OH per nm²; site 1; (*O)SiF₃; bond to *O (a back bond)"}, {"series": "A molecule breaks one of a surface atom's bonds (the etchant: CHF₃; the proton's relay: none; the surface: amorphous SiO₂ with 4.1 OH per nm²; the site: 1; the atom's end groups at first: F; the kind of bond: one to the solid; the earlier steps' gas: HF)", "what_changes": "the number of earlier steps on that atom", "here": "2, (*O)SiF₃, bond to *O (a back bond)"}], "method": {"slab": "The slab was cut from a glass that the learned potential PET-MAD-S 1.6 quenched from the melt, and that r²SCAN+rVV10 relaxed to zero stress. Its lower part is held, and the cut bonds there are capped with H or OH. That potential chose which silanols to condense, and annealed the top, and r²SCAN+rVV10 then chose among several forms. For this record DFT relaxed all but the 34 held atoms of the slab's 104 (Si₂₉H₁₃O₅₉F₃), in a periodic cell of 12.05 by 12.04 Å at 91° (1.45 nm²) that is 27.5 Å high. The cell's sides and the held atoms' places were set beforehand, with our DFT code, another plane-wave PAW code.", "dft": "Plane-wave PAW DFT in VASP 6.6.1, with a cutoff of 500 eV, the Γ point alone, Gaussian smearing of 0.01 eV and a dipole correction. Each gas is one molecule in a box, at the same cutoff. The PAW datasets are VASP's C_GW_new, F_GW_new, H_GW, O_GW_new and Si, whose projectors are applied in real space on slabs. Structures were converged on r²SCAN+rVV10's own forces, to 0.03 eV/Å unless a doubt says otherwise, by our optimiser, in which a learned potential only chooses the next point. Each energy is then a single point from a fresh start, with its total moment held at a whole number. Where a closed shell on a slab had orbitals that polarise easily, or a narrow gap, a start with opposed moments was tried too, and a triplet if that won, if the gap was narrow or, in r²SCAN+rVV10, if one atom had filled and empty levels close together. A molecule with a small gap was tried at other total moments. Other methods began from r²SCAN+rVV10's moments, and on a slab kept an open shell's total. The lowest state is given, and that search can miss a lower one. The values in HSE06-D3(BJ), rev-vdW-DF2 and RPBE are such single points on r²SCAN+rVV10's structures, and not those methods' own minima or saddles. RPBE has no dispersion term, so can put a state that dispersion binds, as it does a large adsorbed molecule, far too high. The values on a finer k-mesh are single points on the same structures. Short launches in RPBE start each run, seed its spins, and print the charges of r²SCAN+rVV10's orbitals, which they then hold still. Their energies and forces, of which VASP can warn, aren't used. HSE06's exact exchange is on VASP's coarser grid (PRECFOCK = Fast), which by an estimate puts about 1% of such cases off by 0.02 to 0.05 eV, or over 10% of a small value.", "search": "Paths were searched with the potential PET-MAD (PET-MAD-S 1.6, learned from r²SCAN without spin), with D3(BJ) added. From 1 choice of reacting atoms it relaxed 177 poses with the bonds half made, tried to climb from 28 of them to saddles, and drove the bonds from 16 other starts, and found 18 paths, repeats included. 5 of the lowest paths were then tried in DFT. The record gives one that runs downhill from the gas if there is one, and otherwise the lowest, preferring those without side reactions. Each saddle has a negative curvature in DFT, and was followed down on both sides. A lower path, or another reaction altogether, may exist. Any barrier between the gas and the path's start wasn't searched for in DFT. Beside those counts, a second search from 34 new starts, with another learned potential, offered DFT two further paths. The path that is given came from it. The lowest product was also sought by a second search, from new starts.", "clusters": "A value “on a cluster” is the slab's in HSE06-D3(BJ), plus the named method's less HSE06-D3(BJ)'s on CH4F6OSi2, which is cut from each structure around the reacting atoms, with H on its 3 cut bonds. A gas is its own cluster. Those runs are PySCF's, all-electron and scalar-relativistic (X2C), with density fitting and no counterpoise correction. The functionals are in x2c-TZVPPall with added diffuse functions, and the VV10 and rVV10 terms are evaluated on densities that were converged without them. CCSD(T) is on restricted Hartree–Fock orbitals in x2c-TZVPPall, with a frozen core, and without the empty natural orbitals that MP2 and HSE06 hardly fill. MP2 adds those orbitals and the step to x2c-QZVPPall with diffuse functions, without extrapolating. Whatever the cluster leaves out, such as most of a molecule's binding by dispersion, stays the hybrid's. As a test of the cut, the change from r²SCAN+rVV10 to HSE06-D3(BJ) in the barrier differs by 0.08 eV between cluster and slab, or 4% of that value. In six steps of deposition, ωB97M-V's values on a cluster lay a mean 0.07 eV (6%) from its values on the whole slab in our DFT code, mostly binding more, and 0.19 eV (25%) for one adsorption.", "zero_point_terms": "They are harmonic, from the vibrations of 11 atoms at and around the reacting bonds, with all the others held. DFT's are from central differences of 0.03 Å, which soften the turning of an X–H, so that a free H₂'s or HF's reads up to about 200i cm⁻¹. "}, "known_errors": ["Where 17 saddles from the same search were set against experiments, mostly for small molecules on silicon and metals, r²SCAN+rVV10's energy from the gas was off by 0.38 eV on average (70% of their mean size), and too low in 16. Against seven measured activation energies of eliminations from silanes, halodisilanes and germanes in the gas, r²SCAN+rVV10 with zero-point terms was off by 0.18 eV on average (8%), and missed our mark on the changes between like reactions (0.28 eV off, or about 100% of their mean size). On those molecules ωB97M-V (7%) and CCSD(T) (5%) met our marks. The highest step of one atom's removal didn't predict the measured activation energies of eight whole etches of Si and SiO₂, and missed our mark. Three of those, all by halogens or their atoms, had a stage for which no path to a stable product was found, and the other five were off by 0.8 eV on average (about 80%). These checks, and any counts of repeated searches, are from calculations in our DFT code, another code. The quickest 26 of 28 steps that were searched afresh in both codes had the same sort of outcome, though in one a search found only a part of the path. Their r²SCAN+rVV10 barriers and other energies differed by a mean 0.018 eV (under 2%), and by at most 0.05 eV but for two reaction energies (0.13 and 0.28 eV), whose searches probably found different products. The other 2 weren't compared.", "In a random 44 steps with a whole barrier, a harder search from another seed moved that by a mean 0.04 eV (3%), and lowered no highest saddle by over 0.05 eV, but in two it found only a barrier 0.3 or 0.5 eV (5 or 48%) higher. Of eight with a partial or stray path, it lowered one by 1.05 eV (75% of those barriers' mean). Of 11 with no barrier, it gave a saddle in one. ", "Energies are electronic ones, extrapolated to no smearing, with no zero-point, thermal or entropy terms and no spin–orbit coupling. They hold for this slab and coverage, and the slab's size wasn't varied for this case.", "A surface that earlier steps prepared may not be in its lowest form. "], "doubts": ["This is one patch of 1.5 nm² of one glass, whose sites differ from each other and from other patches'. It has strained small rings, and hollows about 5 Å deep.", "Some of these results are doubtful; see the notes after them."], "reacting_bonds": {"mechanism_searched": "The reacting Si atom gains F, and the O atom from which it parts gains CHF₂.", "site_and_mechanism": "directly", "bonds_to_form": ["Si74–F107", "O78–C105"], "bonds_to_break": ["F107–C105", "Si74–O78"]}, "outcome": "One saddle was found on the path.", "values": [{"quantity": "barrier", "definition": "The energy of the saddle less that of the adsorbed complex. The path itself starts 0.19 eV above the latter, and no barrier between those two was calculated.", "eV": {"r²SCAN+rVV10": 2.05, "CCSD(T) on a cluster": 2.28, "HSE06-D3(BJ)": 2.22, "rev-vdW-DF2": 1.99, "RPBE": 2.25, "ωB97M-V on a cluster": 2.13, "r²SCAN+rVV10 on a finer k-mesh": 2.05}, "agreement": "The slab's 3 methods with dispersion span 0.23 eV, or 11% of r²SCAN+rVV10's value.", "zero_point_term_to_add_eV": {"r²SCAN+rVV10": -0.06}}, {"quantity": "saddle's energy from the gas", "definition": "The energy of the saddle less that of the reactants apart. It's negative where the saddle lies below the gas's level.", "eV": {"r²SCAN+rVV10": 1.68, "CCSD(T) on a cluster": 2.03, "HSE06-D3(BJ)": 1.98, "rev-vdW-DF2": 1.73, "RPBE": 2.52, "ωB97M-V on a cluster": 1.86, "r²SCAN+rVV10 on a finer k-mesh": 1.67}, "agreement": "The slab's 3 methods with dispersion agree on the sign, and span 0.30 eV, or 18% of r²SCAN+rVV10's value. RPBE, without dispersion, has the same sign as r²SCAN+rVV10.", "zero_point_term_to_add_eV": {"r²SCAN+rVV10": -0.03}}, {"quantity": "reverse barrier", "definition": "The energy of the saddle less that of the path's end.", "eV": {"r²SCAN+rVV10": 1.86, "CCSD(T) on a cluster": 2.13, "HSE06-D3(BJ)": 2.01, "rev-vdW-DF2": 1.8, "RPBE": 2.09, "ωB97M-V on a cluster": 1.96, "r²SCAN+rVV10 on a finer k-mesh": 1.86}, "agreement": "The slab's 3 methods with dispersion span 0.21 eV, or 11% of r²SCAN+rVV10's value.", "zero_point_term_to_add_eV": {"r²SCAN+rVV10": -0.06}}, {"quantity": "largest rise", "definition": "Each method's own largest rise from one state to a later one, between the reactants and the products, among the states that it calculated. In r²SCAN+rVV10 it's from the adsorbed complex to the saddle.", "eV": {"r²SCAN+rVV10": 2.05, "CCSD(T) on a cluster": 2.28, "HSE06-D3(BJ)": 2.22, "rev-vdW-DF2": 1.99, "RPBE": 2.52, "ωB97M-V on a cluster": 2.13, "r²SCAN+rVV10 on a finer k-mesh": 2.05}, "agreement": "The slab's 3 methods with dispersion span 0.23 eV, or 11% of r²SCAN+rVV10's value.", "zero_point_term_to_add_eV": {"r²SCAN+rVV10": -0.06}}, {"quantity": "adsorption energy", "definition": "The energy of the adsorbed complex less that of the reactants apart. It's negative where the gas binds, before it reacts. Only places near the reacting sites were searched.", "eV": {"r²SCAN+rVV10": -0.37, "CCSD(T) on a cluster": -0.25, "HSE06-D3(BJ)": -0.23, "rev-vdW-DF2": -0.26, "RPBE": 0.27, "ωB97M-V on a cluster": -0.27, "r²SCAN+rVV10 on a finer k-mesh": -0.37}, "agreement": "The slab's 3 methods with dispersion agree on the sign, and span 0.14 eV, or 38% of r²SCAN+rVV10's value. RPBE, without dispersion, has the opposite sign to r²SCAN+rVV10.", "zero_point_term_to_add_eV": {"r²SCAN+rVV10": 0.03}}, {"quantity": "reaction energy", "definition": "The energy of the products apart less that of the reactants apart. It's negative where the step releases energy. The surface after was relaxed from this path's end, and may not be in its lowest form.", "eV": {"r²SCAN+rVV10": 0.21, "CCSD(T) on a cluster": 0.2, "HSE06-D3(BJ)": 0.26, "rev-vdW-DF2": 0.17, "RPBE": 0.04, "ωB97M-V on a cluster": 0.23, "r²SCAN+rVV10 on a finer k-mesh": 0.21}, "agreement": "The slab's 3 methods with dispersion agree on the sign, and span 0.09 eV, or 43% of r²SCAN+rVV10's value. RPBE, without dispersion, has the same sign as r²SCAN+rVV10.", "zero_point_term_to_add_eV": {"r²SCAN+rVV10": 0.0}}, {"quantity": "reaction energy to the lowest product found", "definition": "The same equation's energy, to the lowest product of a separate search over sites and conformers, which a learned potential proposed and DFT relaxed. No path to that product was calculated. This case's series take this value. Its route or site: directly. In it O78 is bonded to C105 and Si71; C105 is bonded to H106, O78, F108 and F109.", "eV": {"r²SCAN+rVV10": -0.1, "HSE06-D3(BJ)": -0.04, "rev-vdW-DF2": -0.14, "RPBE": -0.2, "r²SCAN+rVV10 on a finer k-mesh": -0.1}, "agreement": "The slab's 3 methods with dispersion agree on the sign, and span 0.10 eV. RPBE, without dispersion, has the same sign as r²SCAN+rVV10."}, {"quantity": "reaction energy before anything leaves", "definition": "The energy of the path's end less that of the reactants apart.", "eV": {"r²SCAN+rVV10": -0.19, "CCSD(T) on a cluster": -0.1, "HSE06-D3(BJ)": -0.03, "rev-vdW-DF2": -0.07, "RPBE": 0.43, "ωB97M-V on a cluster": -0.1, "r²SCAN+rVV10 on a finer k-mesh": -0.19}, "agreement": "The slab's 3 methods with dispersion agree on the sign, and span 0.16 eV, or 84% of r²SCAN+rVV10's value. RPBE, without dispersion, has the opposite sign to r²SCAN+rVV10.", "zero_point_term_to_add_eV": {"r²SCAN+rVV10": 0.03}}, {"quantity": "desorption energy of what leaves", "definition": "The energy of the products apart less that of the path's end. It includes the surface's relaxation afterwards, and no barrier to it was searched for. In r²SCAN+rVV10 its surface after the step lies 0.31 eV above the lowest product found, so a better way to the gas may need up to that much less.", "eV": {"r²SCAN+rVV10": 0.39, "CCSD(T) on a cluster": 0.3, "HSE06-D3(BJ)": 0.28, "rev-vdW-DF2": 0.24, "RPBE": -0.38, "ωB97M-V on a cluster": 0.32, "r²SCAN+rVV10 on a finer k-mesh": 0.4}, "agreement": "The slab's 3 methods with dispersion agree on the sign, and span 0.15 eV, or 38% of r²SCAN+rVV10's value. RPBE, without dispersion, has the opposite sign to r²SCAN+rVV10.", "zero_point_term_to_add_eV": {"r²SCAN+rVV10": -0.03}}], "rate_constants": {"about": "log₁₀ of rates in s⁻¹ over one saddle at one site, by harmonic transition-state theory. Each takes its method's energies, and r²SCAN+rVV10's quantum vibrations of the atoms that the zero-point terms cover, with those under 50 cm⁻¹ raised to that. The spread is that of the methods with dispersion. It isn't the whole error, since tunnelling, other paths, anharmonic motion and the other atoms' entropy are left out. None is given where a barrier is too low for the theory, or from a molecule that the method binds by under 3kT. They haven't been checked against measurements, and aren't rates of growth or etching.", "tables": [{"of": "From the gas over the saddle. It's for a free site and an ideal gas at 1 Torr, and holds while adsorbed molecules mostly desorb again. None is given where they would mostly fill the site.", "rates": [{"celsius": 25, "log10_per_second": {"r²SCAN+rVV10": -27.1, "CCSD(T) on a cluster": -33.1, "HSE06-D3(BJ)": -32.2, "rev-vdW-DF2": -28.0, "RPBE": -41.3, "ωB97M-V on a cluster": -30.2}, "spread_in_decades": 6.0}, {"celsius": 250, "log10_per_second": {"r²SCAN+rVV10": -14.7, "CCSD(T) on a cluster": -18.1, "HSE06-D3(BJ)": -17.7, "rev-vdW-DF2": -15.3, "RPBE": -22.8, "ωB97M-V on a cluster": -16.5}, "spread_in_decades": 3.4}, {"celsius": 600, "log10_per_second": {"r²SCAN+rVV10": -7.9, "CCSD(T) on a cluster": -10.0, "HSE06-D3(BJ)": -9.7, "rev-vdW-DF2": -8.2, "RPBE": -12.8, "ωB97M-V on a cluster": -9.0}, "spread_in_decades": 2.1}]}, {"of": "From the adsorbed complex over the saddle. The molecule can desorb instead, so this doesn't rank gases by how readily they react.", "rates": [{"celsius": 25, "log10_per_second": {"r²SCAN+rVV10": -21.6, "CCSD(T) on a cluster": -25.5, "HSE06-D3(BJ)": -24.4, "rev-vdW-DF2": -20.7, "RPBE": null, "ωB97M-V on a cluster": -23.0}, "spread_in_decades": 4.8}, {"celsius": 250, "log10_per_second": {"r²SCAN+rVV10": -7.0, "CCSD(T) on a cluster": -9.3, "HSE06-D3(BJ)": -8.6, "rev-vdW-DF2": -6.5, "RPBE": null, "ωB97M-V on a cluster": -7.8}, "spread_in_decades": 2.8}, {"celsius": 600, "log10_per_second": {"r²SCAN+rVV10": 0.8, "CCSD(T) on a cluster": null, "HSE06-D3(BJ)": null, "rev-vdW-DF2": 1.1, "RPBE": null, "ωB97M-V on a cluster": 0.3}}]}, {"of": "Backwards from the path's end over the saddle. The molecule can desorb instead, so this doesn't rank gases by how readily they react.", "rates": [{"celsius": 25, "log10_per_second": {"r²SCAN+rVV10": -18.1, "CCSD(T) on a cluster": -22.6, "HSE06-D3(BJ)": -20.6, "rev-vdW-DF2": -17.1, "RPBE": null, "ωB97M-V on a cluster": -19.7}, "spread_in_decades": 5.5}, {"celsius": 250, "log10_per_second": {"r²SCAN+rVV10": -4.9, "CCSD(T) on a cluster": -7.4, "HSE06-D3(BJ)": -6.3, "rev-vdW-DF2": -4.3, "RPBE": null, "ωB97M-V on a cluster": -5.8}, "spread_in_decades": 3.1}, {"celsius": 600, "log10_per_second": {"r²SCAN+rVV10": 2.2, "CCSD(T) on a cluster": 0.7, "HSE06-D3(BJ)": 1.4, "rev-vdW-DF2": null, "RPBE": null, "ωB97M-V on a cluster": 1.7}}]}]}, "notes": ["The first search's path had its top at +1.68 eV from the reactants apart in r²SCAN+rVV10, and a saddle at which none of the step's bonds was clearly changing. So the search was repeated from another seed. That gave a path whose saddles and end reach +1.67 eV, and whose reaction energy, with any further reactions, is +0.23 eV. It was less sound or not clearly better, so this record gives the first. The first's reaction energy is +0.21 eV."], "states": {"about": "All of these are r²SCAN+rVV10's, unless a key names another method. An atom's number is its place in the cell, and a bonded neighbour is any atom within about 1.3 times the sum of the covalent radii, which at a saddle can be a mere contact. Energies count from the surface before the step, with any arriving gas far away. An imaginary wavenumber is from DFT's curvature along a direction that the optimiser's model gave, so its size is roughly a lower limit. Stiff vibrations are the harmonic ones above 1300 cm⁻¹, of the atoms around the reacting bonds alone. A slab's gap and edges are those of the whole thin slab at its k-points, surface states and underside included, so they aren't the material's own. Where a molecule has no bound empty level, its LUMO is a state of its box. The dipole is the whole cell's, and is positive where its positive end is on top. Bader's charges are from VASP's smooth valence density, in basins that critic2 found, and in tests lay up to 0.23 e from those of our DFT code (about 6% of Si's, and 10% of H's). ", "in_order": [{"state": "the surface before the step", "is": "a minimum", "lengths_Å": {"Si74–O78": 1.6}, "bonded_neighbours_Å": {"Si74": "F100 1.56, F103 1.57, F101 1.57, O78 1.60", "O78": "Si74 1.60, Si71 1.63"}, "bader_charges_e": {"Si74": 3.28, "O78": -1.62}, "gap_eV": {"r²SCAN+rVV10": 6.43, "HSE06-D3(BJ)": 7.52}, "band_edges_from_the_vacuum_eV": {"r²SCAN+rVV10": {"highest_filled": -8.19, "lowest_empty": -1.76}, "HSE06-D3(BJ)": {"highest_filled": -9.15, "lowest_empty": -1.62}}, "dipole_e_Å": -0.34, "angles_deg": {"Si74–O78–Si71": 142}}, {"state": "the arriving gas", "is": "a molecule of CHF₃", "lengths_Å": {"F107–C105": 1.34}, "stiff_vibrations_per_cm": [1368, 1372, 3106], "bonded_neighbours_Å": {"F107": "C105 1.34"}, "bader_charges_e": {"C105": 1.88, "F107": -0.67}, "homo_lumo_gap_eV": {"r²SCAN+rVV10": 9.81, "HSE06-D3(BJ)": 10.62}}, {"state": "the adsorbed complex", "is": "a minimum off the path, the lowest that was found with the gas whole, which may lie at another site", "energy_eV": -0.37, "lengths_Å": {"F107–C105": 1.34, "F107–Si74": 3.12, "F108–H93": 2.43}, "stiff_vibrations_per_cm": [1355, 1381, 3146], "bonded_neighbours_Å": {"Si74": "F100 1.56, F101 1.57, F103 1.57, O78 1.60", "H93": "O92 0.96", "F107": "C105 1.34", "F108": "C105 1.35"}, "bader_charges_e": {"Si74": 3.28, "H93": 0.69, "C105": 1.83, "F107": -0.67, "F108": -0.68, "sum over the atoms from the gas": -0.02}, "gap_eV": {"r²SCAN+rVV10": 6.47, "HSE06-D3(BJ)": 7.6}, "dipole_e_Å": -0.36}, {"state": "the path's start", "is": "a minimum", "energy_eV": -0.18, "lengths_Å": {"Si74–F107": 3.56, "O78–C105": 3.35, "F107–C105": 1.36, "Si74–O78": 1.6}}, {"state": "the saddle", "is": "a saddle", "energy_eV": 1.68, "lengths_Å": {"Si74–F107": 1.66, "O78–C105": 2.48, "F107–C105": 2.65, "Si74–O78": 1.67}, "angles_deg": {"C105–F107–Si74": 104, "O78–Si74–F107": 89, "F107–C105–O78": 54, "Si74–O78–C105": 111}, "stiff_vibrations_per_cm": [1328, 1545, 3189], "bonded_neighbours_Å": {"O78": "Si71 1.62, Si74 1.67", "C105": "H106 1.09, F109 1.24, F108 1.25", "F107": "Si74 1.66"}, "bader_charges_e": {"Si74": 3.3, "O78": -1.57, "C105": 1.69, "F107": -0.84}, "gap_eV": {"r²SCAN+rVV10": 2.62, "HSE06-D3(BJ)": 3.98}, "dipole_e_Å": -0.62}, {"state": "the path's end", "is": "a minimum", "energy_eV": -0.19, "lengths_Å": {"Si74–F107": 1.56, "O78–C105": 1.37, "F107–C105": 3.27, "Si74–O78": 2.96}, "stiff_vibrations_per_cm": [1353, 1380, 3112], "bonded_neighbours_Å": {"O78": "C105 1.37, Si71 1.65", "C105": "H106 1.09, F109 1.35, F108 1.37, O78 1.37", "F107": "Si74 1.56"}, "bader_charges_e": {"Si74": 3.29, "O78": -1.4, "C105": 1.76, "F107": -0.82}, "gap_eV": {"r²SCAN+rVV10": 6.37, "HSE06-D3(BJ)": 7.48}, "dipole_e_Å": -0.48}, {"state": "the surface after the step", "is": "a minimum", "lengths_Å": {"O78–C105": 1.37}, "stiff_vibrations_per_cm": [1358, 1381, 3095], "bonded_neighbours_Å": {"O78": "C105 1.37, Si71 1.66", "C105": "H106 1.09, F109 1.34, F108 1.37, O78 1.37"}, "bader_charges_e": {"O78": -1.39, "C105": 1.78}, "gap_eV": {"r²SCAN+rVV10": 6.26, "HSE06-D3(BJ)": 7.36}, "band_edges_from_the_vacuum_eV": {"r²SCAN+rVV10": {"highest_filled": -8.08, "lowest_empty": -1.82}, "HSE06-D3(BJ)": {"highest_filled": -9.02, "lowest_empty": -1.66}}, "dipole_e_Å": -0.4}, {"state": "the leaving gas", "is": "a molecule of SiF₄", "lengths_Å": {"Si74–F107": 1.56}, "bonded_neighbours_Å": {"F107": "Si74 1.56"}, "bader_charges_e": {"Si74": 3.3, "F107": -0.82}, "homo_lumo_gap_eV": {"r²SCAN+rVV10": 10.5, "HSE06-D3(BJ)": 11.51}}]}, "structures": {"about": "Positions in Å of the reacting groups and the atoms that hold them, with the vacuum along +z. The minima and saddles are r²SCAN+rVV10's. The slab is periodic in its plane, so two bonded atoms may be printed a cell apart."}, "notes_on_the_results": {"doubts": ["At the saddle none of the step's own bonds is clearly forming or breaking: each is either well beyond a bond's length or little changed by the unstable mode, in which F109 moves most. So it's either a very loose saddle or that of another motion on the way, such as a group's turning. Values that rest on it are this path's, and a better path may lie lower."]}, "run_times": ["search for the lowest product with the learned potential PET-MAD and D3(BJ), 3 runs (102 to 109 atoms): 412 to 700 s each on 16 vCPUs (AMD EPYC, Intel Xeon).", "relaxations with the learned potential PET-MAD and D3(BJ) (104 atoms): 685 s on 8 vCPUs (Intel Xeon).", "search for the step's paths with the learned potential PET-MAD and D3(BJ), 2 runs (109 atoms): 5,942 to 8,855 s each on 16 vCPUs (AMD EPYC).", "starts for a second search with the learned potential PET-MAD and D3(BJ), 2 runs (109 atoms): 319 to 553 s each on 8 vCPUs (AMD EPYC).", "searches for saddles and their ends with a learned potential, and not DFT, 2 runs (109 atoms): 104 to 132 s each on one shared H100.", "single points on a second search's paths with the learned potential PET-MAD and D3(BJ), 2 runs (109 atoms): 296 to 348 s each on 4 vCPUs (AMD EPYC).", "first guesses at the step's saddles with the learned potential PET-MAD and D3(BJ) (109 atoms): 635 s on 16 vCPUs (AMD EPYC).", "relaxations with a learned potential, and not DFT (104 atoms): 28 s on one shared H100.", "checks of the proposed structures with the learned potential PET-MAD and D3(BJ) (109 atoms): 61 s on 8 vCPUs (Intel Xeon).", "single points of a molecule or a capped cluster in HSE06-D3(BJ), ωB97M-V, r²SCAN+rVV10, in a triple-zeta basis, in PySCF, 7 runs (5 to 14 atoms): 31 to 154 s each on 8 vCPUs (AMD EPYC, Intel Xeon).", "CCSD(T) of a molecule or a capped cluster in a triple-zeta basis, with MP2 in a quadruple-zeta one, in PySCF, 4 runs (5 to 9 atoms): 25 to 114 s each on 8 vCPUs (AMD EPYC, Intel Xeon).", "CCSD(T) of a molecule or a capped cluster in a triple-zeta basis, with MP2 in a quadruple-zeta one, in PySCF, 3 runs (14 atoms): 1,077 to 1,375 s each on 16 vCPUs (AMD EPYC)."]}